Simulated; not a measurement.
{"formula": "MgCdSe2", "space_group": "P-4m2", "property": "point defect", "of": {"defect": "Cd on Se's site"}, "method": {"name": "r²SCAN+rVV10 supercell at one k-point, searched from several starting structures in PBEsol, corrected for its size, and set against HSE06's band edges", "program": "VASP 6.6.1, with our DFT code for the band edges and the permittivity, and pydefect 0.10.1 for the correction", "known_error": "This sort of defect wasn't checked systematically, but donors' levels deeper than 0.1 eV were 0.4 eV from measured ones on average, and anion vacancies' 0.6 eV; formation energies were 0.5 eV off for Schottky and Frenkel pairs, nearly all in halides, and a like calculation of neutral oxygen vacancies was 0.8 eV off."}, "notes": ["Charges from +2 to −4 were calculated, in a supercell of 48 atoms whose images lie 11.3 Å apart. There, at one k-point, VASP relaxed 18 defect structures with PBEsol, and then, with r²SCAN+rVV10, the best at each charge that the defect held. A relaxation stops, often at its first step in the second functional, once it is predicted to gain under 4 meV more in the first or 8 meV in the second, and that gain is counted. One that runs out of steps may have up to 50 meV left. The size correction (after Kumagai and Oba) uses a static permittivity of 7.9 to 8.1 by axis.", "No charge more positive than +2 was calculated, though it may reach one, so a level may be missing, and the formation energy too high. Only the nearest neighbours are listed, so longer bonds may be left out. HSE06 often makes so wide a gap too narrow, by a few tenths of an eV or, in the widest, by over 2 eV, so levels may lie further from one edge or both than is given, and one just inside the true gap may be missed. The edges' error also passes into the formation energies of charged states, and of those with a shallow or localised carrier.", "The remaining notes are on the crystal's structure and ground state.", "The gap in r²SCAN+rVV10 is typically 20 to 30% too narrow, by our tests."], "caution": "Some of these results are doubtful; see the notes after them.", "values": {"host_band_gap_eV": 2.49, "stable_charges": [2, 1, 0], "further_charges_may_be_stable": true, "transition_levels": [{"charges": "+2/+1", "above_valence_band_eV": 1.63, "below_conduction_band_eV": 0.86}, {"charges": "+1/0", "above_valence_band_eV": 1.88, "below_conduction_band_eV": 0.61}], "formation_energy_with_fermi_level_at_valence_band_top_eV": {"+2": -0.28, "+1": 1.35, "0": 3.23, "-1": 5.92, "-2": 9.09}, "formation_energy_with_fermi_level_in_mid_gap_eV": null, "growth_for_these_energies": {"favours_the_defect": "most", "chemical_potentials_from_elements_at_0_K_eV": {"Cd": 0.0, "Se": -1.45}, "in_equilibrium_with": ["the phases into which the crystal would decompose, in its place", "elemental Cd", "solid MgSe from the Materials Project"]}, "opposite_growth": {"chemical_potentials_from_elements_at_0_K_eV": {"Cd": -1.39, "Se": -0.07}, "in_equilibrium_with": ["the phases into which the crystal would decompose, in its place", "solid CdSe from the Materials Project", "solid MgSe₂ from the Materials Project"], "adds_to_formation_energy_eV": 2.77}, "unpaired_electrons": {"+2": 0, "+1": 1, "0": 0}, "capture_of_a_carrier": {"charge_before": 1, "captures": "hole", "zero_phonon_line_eV": 1.63, "relaxation_energy_eV": 0.51, "mean_phonon_energy_meV": 16, "huang_rhys_factor": null, "classical_barrier_to_nonradiative_capture_eV": 0.62, "emission_peak_if_radiative_eV": 1.12, "emission_width_at_300_K_eV": 0.39}}, "structure": {"cell": {"a": 4.259, "c": 5.991}, "sites": [["Mg", "1a", 0, 0, 0], ["Cd", "1c", 0.5, 0.5, 0.5], ["Se", "2g", 0, 0.5, 0.2388]], "relaxed_in": "r²SCAN+rVV10", "starting_structure": "a calculated one, made by putting other elements into a structure from the Materials Project or the Crystallography Open Database and relaxing it with the learned potential PET-OMat"}, "ground_state": {"method": "r²SCAN+rVV10", "program": "our DFT code", "energy_above_hull_meV_per_atom": 14, "magnetic_order": "none"}, "notes_on_the_results": {"notes": ["Aligned by the mean electrostatic potential, HSE06's valence-band top lies 0.30 eV below r²SCAN+rVV10's, and its conduction-band bottom 0.17 eV above r²SCAN+rVV10's, whose gap is 2.02 eV with the supercell's settings. Unless it is said below, a deep level stays put while those edges move, so its depth changes by that edge's shift.", "No negative state was found to be stable in the gap (though the crossing (0/−1) lies only 0.20 eV inside the conduction band).", "At a charge of 0, it has 2 Cd at 2.67 Å and 2 Mg at 2.93 Å, where Se had 2 Mg at 2.57 Å and 2 Cd at 2.64 Å, and lies 0.5 Å off the site, and 2 Cd atoms have moved 0.6 to 0.8 Å off their sites. At a charge of +1, with one unpaired electron and 63% of the atoms' spin on three Cd and one Se, it has 2 Cd at 2.78 Å and 2 Mg at 3.16 Å, where Se had 2 Mg at 2.57 Å and 2 Cd at 2.64 Å, and lies 0.3 Å off the site. At a charge of +2, it has 2 Cd at 2.95 Å, 1 Mg at 3.01 Å and 3 Se at 3.25 to 3.32 Å, where Se had 2 Mg at 2.57 Å and 2 Cd at 2.64 Å, and lies 1.3 Å off the site.", "These energies put the crystal 14 meV per atom above its competing phases, which is within the functional's error, so the chemical potentials are those at which those phases coexist.", "At a charge of +1 the defect can capture a hole from the valence-band top, which frees 1.63 eV. The atoms then move, by 12.4 amu^½ Å in mass-weighted distance, and give 0.51 eV to phonons, so the emission peaks at 1.12 eV. Of that relaxation, 0.15 eV is the correction for the cell's size, mostly for the ions' polarisation beyond it. The motion and its forces are only those within the cell. By the forces that set off that motion, the phonons' mean energy is 16 meV, and so the Huang–Rhys factor is 31. That makes the band 0.21 eV wide at half its height in the cold, and 0.39 eV at 300 K. The two states' parabolas cross 0.62 eV up, which is the classical barrier to capture without light. Any error in HSE06's gap passes into these energies. Stiff modes rule the phonons' mean energy, and far softer ones the atoms' motion, so that Huang–Rhys factor can't be trusted. In our tests in GaN, this method's emission peaks were 0.15 to 0.9 eV too low.", "These numbers aren't settled, and are only for information. In mid-gap the formation energy came out at 2.21 eV.", "With the Fermi level less than 0.14 eV above the valence-band top its energy is below zero, so it would form until it had pushed the Fermi level back."]}, "run_times": {"this_property": ["Our DFT code, r²SCAN single point, 2 runs (4 atoms): 3 s (96 k-points) and 7 s (360 k-points) on 4 vCPUs (Intel Xeon).", "Our DFT code, r²SCAN single point with band energies, 3 runs (4 atoms): from 4 s (96 k-points, bands at 3 k-points) to 7 s (96 k-points, bands at 78 k-points) on 4 vCPUs (Intel Xeon), summing to 16 s.", "Our DFT code, HSE06 single point (4 atoms, 108 k-points): 14 s on 16 vCPUs (Intel Xeon).", "Our DFT code, r²SCAN DFPT Γ-point phonons, permittivity and Born charges with their ground state (4 atoms, 150 k-points, 600-point k-mesh for the field's response in a reduced basis): 3.1 min on 4 vCPUs (Intel Xeon).", "pydefect, finite-size charge corrections, 21 runs: 2 to 3 s each on 4 vCPUs, summing to 45 s.", "Its runs, timed or not, include those on the perfect crystal, and any on an element, but not those behind its hull of competing phases."]}}